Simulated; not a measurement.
{"formula": "BaCaS2", "space_group": "R-3m", "property": "refractive index and optical absorption", "method": {"name": "r²SCAN+rVV10 by independent particles, moved to HSE06's gap, without excitons, local fields, phonons or spin–orbit coupling", "program": "dft", "known_error": "In our tests on 54 crystals with direct gaps over 1.2 eV, it missed the refractive index measured below the gap by 3% on average, while Abbe numbers were about a quarter too high, and absorption near the edge was often only half the measured."}, "notes": ["The onsets share the error of HSE06's gap. In our tests on 150 semiconductors to which it gave 1 to 4 eV, HSE06 missed the measured gap by 0.3 eV on average, and was up to about 1 eV too narrow in ionic ones.", "Coordinates of k are in the reciprocal axes of the conventional cell.", "The remaining notes are on the crystal's structure and ground state.", "The gap in r²SCAN+rVV10 is typically 20 to 30% too narrow, by our tests."], "structure": {"cell": {"a": 4.254, "c": 21.043}, "sites": [["Ba", "3a", 0, 0, 0], ["Ca", "3b", 0, 0, 0.5], ["S", "6c", 0, 0, 0.2408]], "relaxed_in": "r²SCAN+rVV10", "starting_structure": "a calculated one from the Alexandria database"}, "values": {"refractive_index_at_long_wavelengths": 2.14, "electronic_permittivity": 4.57, "refractive_index_at_589_nm": 2.23, "refractive_index_at_589_nm_by_polarisation": {"across c": 2.22, "along c": 2.24}, "birefringence_at_long_wavelengths": 0.013, "birefringence_at_589_nm": 0.02, "abbe_number": 16, "onset_of_direct_absorption_at_1_per_μm_eV": 3.52, "onset_above_band_gap_eV": 0.49, "onset_of_direct_absorption_at_10_per_μm_eV": 3.7, "direct_absorption_at_589_nm_per_μm": 0, "efficiency_of_an_ideal_solar_cell_0.5_μm_thick_by_direct_absorption_percent": 1.0}, "ground_state": {"method": "r²SCAN+rVV10", "program": "dft", "energy_above_hull_meV_per_atom": 50, "magnetic_order": "none"}, "notes_on_the_results": {"notes": ["Every transition is moved up by 0.66 eV, which makes the least direct gap 3.52 eV, as in HSE06. The band gap in HSE06 is 3.03 eV, and without phonons nothing is absorbed between the two.", "The transition across r²SCAN+rVV10's least direct gap, at the zone-boundary point k = (0, 0.5, 1), is allowed: its Kane energy 2|p|²/m is 1.61 eV, as a mean over polarisations (0.75 across c and 3.3 along c). Another strong transition lies only 0.13 eV higher, and isn't counted.", "The polarisations' onsets lie close together: their spread, from where one reaches 1 per μm to where all do, is 0.02 eV.", "Up to 11 eV, the mean ε₂, smoothed by 0.1 eV, has a peak of 7.7 at 7.4 eV.", "Sunlight (AM1.5G) offers 1.7 mA/cm² above the band gap of 3.03 eV, of which a film 500 nm thick on a mirror, with no reflection at its front, absorbs 0.4 by direct transitions. With only the radiative loss of a perfect absorber with that gap, a film's efficiency would be 1.0%. With so indirect a gap a real film also absorbs with a phonon's help, as silicon does, and could be far more efficient."]}, "run_times": {"this_property": ["HSE06 single point (4 atoms, 108 k-points): 8 s on 16 vCPUs (AMD EPYC).", "r²SCAN+rVV10 single point with independent-particle optics (4 atoms, 196 k-points, 47 bands, k·p interpolation between the k-points): 20 s on 4 vCPUs (AMD EPYC).", "r²SCAN+rVV10 single point with independent-particle optics (4 atoms, 196 k-points, 1 k-point for the optics, 20 empty bands): 10 s on 4 vCPUs (AMD EPYC).", "Together these used 4.1 vCPU-minutes."]}}